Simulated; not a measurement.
{"formula": "SrYMg2Au4", "space_group": "R-3m", "property": "plasma frequency and Fermi velocity", "method": {"name": "r²SCAN", "program": "The DFT code and BoltzTraP2 26.3.1", "known_error": "In our tests on 28 metals, its plasma frequencies missed the measured ones by 13% in the median and were mostly too high, most of all in the magnets Fe and FeSn, at 1.7 and 2.6 times the measured."}, "notes": ["BoltzTraP2 interpolated the bands from 1008 irreducible k-points. The sums over the Fermi surface are at 300 K, without spin–orbit coupling. The plasma frequency is Drude's, unscreened. All electrons are taken to have one mean free path λ, which isn't calculated. Correlations that make electrons heavier are left out."], "values": {"plasma_frequency_eV": 4.94, "rms_fermi_velocity_1e5_m_per_s": 6.5, "resistivity_times_mean_free_path_1e-16_ohm_m2": 14.3, "lowest_plasma_frequency_eV": 3.33, "highest_plasma_frequency_eV": 5.57, "resistivity_times_mean_free_path_along_best_axis_1e-16_ohm_m2": 11.5, "resistivity_times_mean_free_path_along_worst_axis_1e-16_ohm_m2": 28.1}, "structure": {"cell": {"a": 4.674, "c": 28.902}, "sites": [["Sr", "3a", 0, 0, 0], ["Y", "3b", 0, 0, 0.5], ["Mg", "6c", 0, 0, 0.2432], ["Au", "6c", 0, 0, 0.1147], ["Au", "6c", 0, 0, 0.3989]], "relaxed_in": "r²SCAN", "starting_structure": "a calculated one from the Alexandria database"}, "ground_state": {"method": "r²SCAN", "program": "dft", "energy_above_hull_meV_per_atom": 42, "magnetic_order": "none"}, "notes_on_the_results": {"notes": ["The plasma frequency is 5.57 eV in the ab plane and 3.33 along c, with a root mean square of 4.94. On their own k-mesh, these sums have 0.50 states per eV and atom at the Fermi level.", "The resistivity times λ is 11.5 × 10⁻¹⁶ Ω m² in the ab plane and 28.1 along c, with a harmonic mean of 14.3."]}, "run_times": {"this_property": ["r²SCAN single point with band energies (8 atoms, 338 k-points, bands at 50 k-points): 28 s on 4 vCPUs (Intel Xeon).", "r²SCAN single point with band energies, 6 runs (8 atoms, 338 k-points): from 8 s (bands at 319 k-points) to 26 s (bands at 320 k-points) on 16 vCPUs, summing to 1.8 min.", "BoltzTraP2, band interpolation and Boltzmann transport, 4 runs (8 atoms, 5 bands): from 9 s (319 irreducible k-points) to 15 s (1,008 irreducible k-points) on 4 vCPUs (AMD EPYC), summing to 47 s.", "Together these used 34 vCPU-minutes."]}}